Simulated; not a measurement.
{"formula": "Ca3AuN", "space_group": "Pm-3m", "property": "Raman spectrum", "method": {"name": "harmonic modes at Γ, from force constants by perturbation theory in r²SCAN", "program": "The DFT code, with our own scripts for the modes and their symmetries", "known_error": "In our tests on 8 metals, half of 23 measured Raman lines were met within 2.1%, but three were 13 to 15% off."}, "notes": ["The k-points can move a metal's low modes far: in our tests a denser mesh raised one by half in one metal, and made a large imaginary one real in another.", "The values leave out spin–orbit coupling."], "caution": "Some of these results are doubtful; see the notes after them.", "structure": {"cell": {"a": 4.804}, "sites": [["Ca", "3c", 0, 0.5, 0.5], ["Au", "1a", 0, 0, 0], ["N", "1b", 0.5, 0.5, 0.5]], "relaxed_in": "r²SCAN", "starting_structure": "a measured one from the Crystallography Open Database"}, "values": {"lines_allowed_by_symmetry": 0, "strongest_line_cm-1": null, "strongest_line_percent_of_area": null, "strongest_line_efficiency_1e-9_per_cm_per_sr": 0, "total_efficiency_1e-9_per_cm_per_sr": 0, "lines": [], "optical_modes_by_where_symmetry_allows_them": {"infrared": "3T1u", "neither Raman nor infrared": "T2u"}}, "ground_state": {"method": "r²SCAN", "program": "dft", "energy_above_hull_meV_per_atom": 34, "magnetic_order": "none"}, "notes_on_the_results": {"notes": ["There is no first-order Raman line. Weaker scattering by pairs of phonons isn't calculated.", "Its harmonic spectrum, by frozen waves, has a mode of 35i cm⁻¹ at R, so the crystal may distort at 0 K, and all of this is for the undistorted structure.", "The remaining notes are on the crystal's structure and ground state.", "Spin–orbit coupling takes the ground state's density of states at the Fermi level from 0.49 to 0.38 per eV per atom."]}, "run_times": {"this_property": ["r²SCAN DFPT Γ-point phonons with their ground state (5 atoms, 864 k-points): 5.6 min on 4 vCPUs (Intel Xeon 6975P-C)."]}}